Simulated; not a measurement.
{"what": "the O 1s XPS line, atom by atom", "series": ["the O 1s line in this stack, by the atom's bonds and depth, with typical atoms of the commonest and the most unlike bondings", "the O 1s line of a film, from that of the amorphous HfO₂ beside it, by the film", "the O 1s line of O in each bonding at an interface, from that of the amorphous HfO₂ there, by the stack"], "stack": "amorphous HfO₂ on amorphous SiO₂ (model 2)", "model": "The clean cell has 225 atoms and is 11.0 × 11.0 Å in the plane. It repeats 12 Å of amorphous HfO₂ and 13 Å of amorphous SiO₂, with no vacuum. The periodic stack has 12 Å of amorphous HfO₂ and 13 Å of amorphous SiO₂, with two abrupt interfaces and no hydrogen. Both glasses were melted and quenched together, with walls to keep their cations from mixing, on the learned potential NEP89, and then annealed on the learned potential PET-MAD, while a restraint kept the layers from polarising along the normal. This one was chosen from 12 that r²SCAN relaxed, by their energies, gaps, built-in fields and odd coordinations. r²SCAN aged it by keeping whichever of 630 local disturbances lowered it, and relaxed its atoms and its period at a fixed area. It is one model of many possible local structures.", "method": "XPS binding energies by ΔSCF in VASP 6.6.1, with plane waves to 420 eV and PAW potentials, in the screened hybrid HSE06, the meta-GGA r²SCAN and the GGA PBEsol, each self-consistent. A binding energy is the total energy with one core electron taken from one atom, less the ground state's, with the atoms held. The valence electrons relax about the hole. The hole is spherical and has no spin, and the other core electrons are frozen, so there are no multiplets, spin–orbit splittings, satellites or widths. The structures were relaxed beforehand in our DFT code's HSE06. The runs have the one k-point (¼, ¼, ¼). The electron leaves the cell, and the hole's periodic images are removed by this study's own solution of Komsa and Pasquarello's model, with the layers' calculated optical permittivities. That leaves a lone hole at its nearest interface, with the thick layer on each side going on for ever, and with any layer of under 8.5 Å between them as it is. No layer has free carriers. The PAW files are Hf_sv_GW, O and Si_GW. VASP's warning from BRMIX comes once, as a charged cell's run starts from neutral atoms' densities, and is harmless there. Where mixing didn't settle, a run went on by direct minimisation, and any error from FEXCP is that first try's.", "known_errors": "Against measurements, this study's HSE06 values (r²SCAN's at metals) were off on average by 0.32 eV (28.4%) in 55 shifts of atoms at interfaces or defects (with the right sign in 50 of the 51 of 0.3 eV or more), 0.33 eV (12.1%) in 16 shifts between layers (with the right sign in 16 of the 16 of 0.3 eV or more) and 0.42 eV (42% of a typical shift of 1 eV) in 38 lines counted from another element's or from a metal's Fermi level. Our marks are 25% with nine right signs in ten for each of the first two groups, and 0.5 eV for the third. By those, the first misses. Without GeO₂'s values, whose miss led us to change Ge's PAW file, the first group was 0.29 eV (26.6%) off, and the first misses. 49 more measured values have no calculated one. A measured peak's assignment to a bonding is itself often inferred, and some were measured on another shell, as Ga's and Ge's 3d. Of the shifts in the first two groups, O's 12 were 0.50 eV (32.1%) off. As a test of the frozen core, HSE06's shifts between gas molecules were set against all-electron ΔSCF in PySCF: O 1s was, on average over 15 shifts, 0.02 eV (1%) off. In r²SCAN, a cell of twice the area moved six shifts in three clean stacks by up to 0.04 eV (4% of a shift of 1 eV), and a 4 × 4 mesh of k-points by up to 0.01. A shift between two layers includes this model's interface dipole. Its error can only be judged from the band offsets, which have the functional's own error too. In our DFT code's HSE06 its barrier for holes from amorphous HfO₂ into amorphous SiO₂, as a mean over its interfaces, is 0.30 eV (30%) under the median of 2 laboratories' measurements.", "conventions": "A shift is positive where the binding energy is higher, and counts from a layer's mean line in the clean stack: O 1s from that of the amorphous HfO₂. A mean line is that of the layer's regular inner atoms, with their mean initial state and the mean screening of up to three of them. A shift's initial-state part is that of the core's Kohn–Sham level in the ground state, and its final-state part is the rest, which comes from how the hole is screened. Each binding energy is calculated as a difference from the same line in a gas, and put on an absolute scale by the measured O 1s at 539.9 eV in H₂O (as given in Huang, J. Chem. Theory Comput., 20, 7990, 2024). A shift uses no measured value. The valence edge of amorphous HfO₂ is its bulk's, at the layer's middle in the clean stack, in each functional's own bands, and a crystal's includes spin–orbit coupling. Its distance from this cell's last filled level is our DFT code's, with r²SCAN's for PBEsol. A measurement from the Fermi level is higher by that level's height over the edge. An IAO charge is an atom's charge in our DFT code's intrinsic atomic orbitals, in HSE06, without the hole. Atoms keep their numbers in the clean stack. A depth counts from the plane that divides two layers, which an interface's own atoms can lie on either side of. Interface 1 is amorphous HfO₂ under amorphous SiO₂. Interface 2 is amorphous HfO₂ over amorphous SiO₂.", "mean_lines": [{"line": "O 1s", "layer": "amorphous HfO₂", "inner_atoms": 37, "of_which_a_hole_counts_in_the_mean": 3, "shift_eV": "the zero", "O 1s binding energy from the valence edge of amorphous HfO₂, eV": {"HSE06": 527.53, "r²SCAN": 528.26, "PBEsol": 528.66}, "standard_deviation_of_their_initial_state_shifts_in_PBEsol_eV": 0.25, "slope_of_the_layer's_initial_state_shifts_along_z_in_PBEsol_eV_per_nm": 0.09, "part of the line that is screening by the other layers, in the continuum model, eV": 0.05}, {"line": "O 1s", "layer": "amorphous SiO₂", "inner_atoms": 37, "of_which_a_hole_counts_in_the_mean": 3, "shift_eV": {"HSE06": 1.85, "r²SCAN": 1.92, "PBEsol": 1.84}, "O 1s binding energy from the valence edge of amorphous HfO₂, eV": {"HSE06": 529.39, "r²SCAN": 530.18, "PBEsol": 530.5}, "standard_deviation_of_their_initial_state_shifts_in_PBEsol_eV": 0.15, "slope_of_the_layer's_initial_state_shifts_along_z_in_PBEsol_eV_per_nm": -0.34, "part of the line that is screening by the other layers, in the continuum model, eV": -0.1}], "atoms_with_a_hole": [{"atom": "O95", "place": "6.1 Å into the amorphous HfO₂ from interface 1", "bonds_angstrom": {"Hf22": 2.037, "Hf23": 2.065, "Hf14": 2.221}, "bond_angles_degrees": [100, 107, 150], "iao_charge": -0.78, "O 1s shift, eV": {"HSE06": 0.24, "r²SCAN": 0.25, "PBEsol": 0.2}, "parts_of_PBEsol's_shift_eV": {"initial_state": 0.24, "final_state": -0.04}}, {"atom": "O53", "place": "4.6 Å into the amorphous HfO₂ from interface 1", "bonds_angstrom": {"Hf14": 1.952, "Hf24": 2.162, "Hf23": 2.245}, "bond_angles_degrees": [103, 123, 132], "iao_charge": -0.77, "O 1s shift, eV": {"HSE06": -0.31, "r²SCAN": -0.29, "PBEsol": -0.27}, "parts_of_PBEsol's_shift_eV": {"initial_state": -0.25, "final_state": -0.02}}, {"atom": "O156", "place": "4.2 Å into the amorphous HfO₂ from interface 1", "bonds_angstrom": {"Hf18": 2.016, "Hf20": 2.131, "Hf31": 2.433, "Hf5": 2.501}, "iao_charge": -0.79, "O 1s shift, eV": {"HSE06": 0.39, "r²SCAN": 0.39, "PBEsol": 0.37}, "parts_of_PBEsol's_shift_eV": {"initial_state": 0.44, "final_state": -0.07}}, {"atom": "O107", "place": "0.4 Å into the amorphous SiO₂ from interface 1", "bonds_angstrom": {"Si150": 1.647, "Hf2": 2.196, "Hf7": 2.216}, "bond_angles_degrees": [104, 111, 138], "iao_charge": -0.87, "O 1s shift, eV": {"HSE06": 0.82, "r²SCAN": 0.83, "PBEsol": 0.77}, "parts_of_PBEsol's_shift_eV": {"initial_state": 0.13, "final_state": 0.64}}, {"atom": "O79", "place": "0.6 Å into the amorphous SiO₂ from interface 1", "bonds_angstrom": {"Si155": 1.649, "Si134": 1.684, "Hf25": 2.251}, "bond_angles_degrees": [99, 108, 142], "iao_charge": -0.87, "O 1s shift, eV": {"HSE06": 2.33, "r²SCAN": 2.37, "PBEsol": 2.26}, "parts_of_PBEsol's_shift_eV": {"initial_state": 1.14, "final_state": 1.12}}, {"atom": "O212", "place": "0.8 Å into the amorphous SiO₂ from interface 1", "bonds_angstrom": {"Si146": 1.587, "Si139": 1.649}, "bond_angles_degrees": [161], "iao_charge": -0.92, "O 1s shift, eV": {"HSE06": 1.44, "r²SCAN": 1.52, "PBEsol": 1.43}, "parts_of_PBEsol's_shift_eV": {"initial_state": 0.12, "final_state": 1.31}}, {"atom": "O97", "place": "5.5 Å into the amorphous SiO₂ from interface 1", "bonds_angstrom": {"Si123": 1.621, "Si147": 1.632}, "bond_angles_degrees": [122], "iao_charge": -0.92, "O 1s shift, eV": {"HSE06": 1.74, "r²SCAN": 1.8, "PBEsol": 1.72}, "parts_of_PBEsol's_shift_eV": {"initial_state": 0.06, "final_state": 1.66}}, {"atom": "O88", "place": "6.2 Å into the amorphous SiO₂ from interface 2", "bonds_angstrom": {"Si133": 1.601, "Si123": 1.614}, "bond_angles_degrees": [137], "iao_charge": -0.93, "O 1s shift, eV": {"HSE06": 1.85, "r²SCAN": 1.92, "PBEsol": 1.83}, "parts_of_PBEsol's_shift_eV": {"initial_state": 0.07, "final_state": 1.76}}, {"atom": "O186", "place": "5.9 Å into the amorphous SiO₂ from interface 2", "bonds_angstrom": {"Si130": 1.582, "Si138": 1.598}, "bond_angles_degrees": [164], "iao_charge": -0.92, "O 1s shift, eV": {"HSE06": 1.89, "r²SCAN": 1.97, "PBEsol": 1.88}, "parts_of_PBEsol's_shift_eV": {"initial_state": 0.12, "final_state": 1.76}}, {"atom": "O56", "place": "0.5 Å into the amorphous HfO₂ from interface 2", "bonds_angstrom": {"Si154": 1.65, "Hf9": 2.012, "Hf16": 2.28}, "bond_angles_degrees": [109, 117, 134], "iao_charge": -0.83, "O 1s shift, eV": {"HSE06": 1.26, "r²SCAN": 1.27, "PBEsol": 1.22}, "parts_of_PBEsol's_shift_eV": {"initial_state": 0.5, "final_state": 0.72}}, {"atom": "O192", "place": "0.7 Å into the amorphous HfO₂ from interface 2", "bonds_angstrom": {"Si142": 1.614, "Hf32": 1.953}, "bond_angles_degrees": [145], "iao_charge": -0.83, "O 1s shift, eV": {"HSE06": -0.22, "r²SCAN": -0.15, "PBEsol": -0.15}, "parts_of_PBEsol's_shift_eV": {"initial_state": -0.79, "final_state": 0.64}}, {"atom": "O187", "place": "1.2 Å into the amorphous HfO₂ from interface 2", "bonds_angstrom": {"Hf16": 1.988, "Hf27": 2.106, "Hf36": 2.116}, "bond_angles_degrees": [104, 111, 136], "iao_charge": -0.74, "O 1s shift, eV": {"HSE06": 0.07, "r²SCAN": 0.08, "PBEsol": 0.1}, "parts_of_PBEsol's_shift_eV": {"initial_state": -0.08, "final_state": 0.18}}, {"atom": "O46", "place": "2.6 Å into the amorphous HfO₂ from interface 2", "bonds_angstrom": {"Hf12": 2.111, "Hf13": 2.192, "Hf11": 2.3, "Hf40": 2.386}, "iao_charge": -0.83, "O 1s shift, eV": {"HSE06": 0.09, "r²SCAN": 0.08, "PBEsol": 0.06}, "parts_of_PBEsol's_shift_eV": {"initial_state": 0.07, "final_state": -0.01}}, {"atom": "O194", "place": "2.7 Å into the amorphous HfO₂ from interface 2", "bonds_angstrom": {"Hf36": 1.906, "Hf4": 1.915}, "bond_angles_degrees": [146], "iao_charge": -0.7, "O 1s shift, eV": {"HSE06": -0.4, "r²SCAN": -0.35, "PBEsol": -0.35}, "parts_of_PBEsol's_shift_eV": {"initial_state": -0.44, "final_state": 0.09}}, {"atom": "O83", "place": "5.3 Å into the amorphous HfO₂ from interface 2", "bonds_angstrom": {"Hf22": 2.06, "Hf17": 2.099, "Hf29": 2.113}, "bond_angles_degrees": [113, 120, 126], "iao_charge": -0.8, "O 1s shift, eV": {"HSE06": 0.02, "r²SCAN": 0.02, "PBEsol": 0.0}, "parts_of_PBEsol's_shift_eV": {"initial_state": -0.05, "final_state": 0.05}}], "agreement_of_the_functionals_on_those_shifts": {"margin": 0.1, "all methods": {"on_each_atom's_sign": {"agree": 12, "disagree": 0, "too_close_to_tell": 3}, "on_each_pair's_order": {"agree": 98, "disagree": 0, "too_close_to_tell": 7}}, "r²SCAN against HSE06": {"on_each_atom's_sign": {"agree": 12, "disagree": 0, "too_close_to_tell": 3}, "on_each_pair's_order": {"agree": 99, "disagree": 0, "too_close_to_tell": 6}, "mean_difference": 0.0333, "mean_absolute_difference_as_percent_of_the_mean_size": 4.0, "mean_absolute_difference_in_changes_between_atoms_as_percent_of_their_mean_size": 3.5}, "PBEsol against HSE06": {"on_each_atom's_sign": {"agree": 12, "disagree": 0, "too_close_to_tell": 3}, "on_each_pair's_order": {"agree": 98, "disagree": 0, "too_close_to_tell": 7}, "mean_difference": -0.00933, "mean_absolute_difference_as_percent_of_the_mean_size": 4.0, "mean_absolute_difference_in_changes_between_atoms_as_percent_of_their_mean_size": 4.1}}, "PBEsol's initial-state shifts of all the O atoms, with no hole": [{"layer": "amorphous HfO₂", "bonded_to": "two Hf", "atoms": 1, "mean_eV": -0.44}, {"layer": "amorphous HfO₂", "bonded_to": "three Hf", "atoms": 53, "mean_eV": -0.11, "range_eV": [-0.71, 0.77]}, {"layer": "amorphous HfO₂", "bonded_to": "four Hf", "atoms": 14, "mean_eV": 0.17, "range_eV": [-0.16, 0.61]}, {"layer": "amorphous SiO₂", "bonded_to": "two Hf and one Si", "atoms": 10, "mean_eV": 0.19, "range_eV": [-0.32, 0.65]}, {"layer": "amorphous SiO₂", "bonded_to": "one Hf and one Si", "atoms": 14, "mean_eV": -0.59, "range_eV": [-1.04, -0.29]}, {"layer": "amorphous SiO₂", "bonded_to": "two Si and one Hf", "atoms": 3, "mean_eV": 1.0, "range_eV": [0.62, 1.23]}, {"layer": "amorphous SiO₂", "bonded_to": "two Si", "atoms": 55, "mean_eV": 0.13, "range_eV": [-0.25, 0.64]}], "median minutes for one hole on 32 CPUs, with each functional starting from the last one's orbitals": {"PBEsol": 5.0, "r²SCAN": 5.0, "HSE06": 26.9}, "run_times": ["single points of the ground state in VASP, in PBEsol, then r²SCAN, then HSE06 (225 atoms): 4,154 s on 32 vCPUs (AMD EPYC).", "single points with a core hole in VASP, in PBEsol, then r²SCAN, then HSE06, 15 runs (225 atoms): 1,338 to 3,009 s each on 32 vCPUs (AMD EPYC, Intel Xeon)."]}